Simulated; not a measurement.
{"formula": "YbHCl", "space_group": "P4/nmm", "property": "Bader charges", "method": {"name": "r²SCAN, with Bader's analysis of the density", "program": "our DFT code", "known_error": "In our tests on over 100 crystals, our DFT code's and VASP's mean charges of an element differed by 0.01 e in the median, and by about 0.3 e at most, in perchlorates, where our DFT code's match a calculation with all the electrons."}, "notes": ["A Bader charge is not an oxidation state: in a salt it's usually smaller, and in an alloy it also counts how the atoms share the space.", "Our own script averages the atoms' charges, and gives any maximum of the density on a bond between two like atoms of a non-metal or metalloid to those atoms.", "The values leave out spin–orbit coupling.", "The remaining notes are on the crystal's structure and ground state.", "r²SCAN binds trivalent Yb too weakly, by about 0.6 eV for each Yb atom beyond its usual error, and divalent YbCl₂ by 0.4, in our tests against measurement.", "r²SCAN puts ytterbium's filled 4f states too high, so the real gap may be much wider than r²SCAN's.", "The ground state's two gaps alone don't show whether spin–orbit coupling has inverted the bands.", "With spin–orbit coupling a gap in r²SCAN is usually too narrow, unless the bands are inverted, so it needn't be nearer the real one than the gap without."], "structure": {"origin_choice": 2, "cell": {"a": 3.76, "c": 6.861}, "sites": [["Yb", "2c", 0.25, 0.25, 0.1918], ["H", "2a", 0.75, 0.25, 0], ["Cl", "2c", 0.25, 0.25, 0.651]], "relaxed_in": "r²SCAN", "starting_structure": "a calculated one from the Materials Project"}, "values": {"mean_charges_e": {"Yb": 1.53, "H": -0.71, "Cl": -0.83}, "mean_basin_volumes_Å3": {"Yb": 15.5, "H": 8.6, "Cl": 24.4}}, "ground_state": {"method": "r²SCAN", "program": "our DFT code", "energy_above_hull_meV_per_atom": 0, "magnetic_order": "none"}, "run_times": {"this_property": ["Our DFT code, r²SCAN single point with Bader charges (6 atoms, 384 k-points): 8 s on 4 vCPUs (AMD EPYC)."]}}